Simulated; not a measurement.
{"formula": "GaP", "space_group": "P6_3mc", "property": "point defect", "of": {"defect": "C on P's site"}, "method": {"name": "r²SCAN supercell at one k-point, searched from several starting structures in PBEsol, corrected for its size, and set against HSE06's band edges", "program": "VASP 6.6.1, with our DFT code for the band edges and the permittivity, and pydefect 0.10.1 for the correction", "known_error": "Twenty-four acceptors' levels were 0.26 eV from measured ones on average, and mostly too deep; formation energies were 0.5 eV off for Schottky and Frenkel pairs, nearly all in halides, and a like calculation of neutral oxygen vacancies was 0.8 eV off."}, "notes": ["Charges from +1 to −1 were calculated, in a supercell of 48 atoms whose images lie 10.0 Å apart. There, at one mean-value k-point, away from Γ, VASP relaxed eight defect structures with PBEsol, and then, with r²SCAN, the best at each charge that the defect held. A relaxation stops, often at its first step in the second functional, once it is predicted to gain under 4 meV more in the first or 8 meV in the second, and that gain is counted. One that runs out of steps may have up to 50 meV left. The size correction (after Kumagai and Oba) uses a static permittivity of 10.9 to 11.6 by axis.", "Only the nearest neighbours are listed, so longer bonds may be left out.", "The remaining notes are on the crystal's structure and ground state.", "The gap in r²SCAN is typically 20 to 30% too narrow, by our tests."], "caution": "Some of these results are doubtful; see the notes after them.", "values": {"host_band_gap_eV": 2.17, "stable_charges": [0, -1], "transition_levels": [{"charges": "0/-1", "above_valence_band_eV": 0.06, "below_conduction_band_eV": 2.11, "kind": "shallow acceptor"}], "formation_energy_with_fermi_level_at_valence_band_top_eV": {"0": 2.19, "-1": 2.25}, "formation_energy_with_fermi_level_in_mid_gap_eV": 1.17, "growth_for_these_energies": {"favours_the_defect": "most", "chemical_potentials_from_elements_at_0_K_eV": {"C": 0.0, "P": -1.03}, "in_equilibrium_with": ["elemental C", "elemental Ga"]}}, "measured": ["Measured on GaP (zincblende, F-43m): defect level above the valence band 0.0543 eV (for C, shallow acceptor, P site).", "Measured on GaP (F-43m): defect level above the valence band 54 meV (for C, acceptor, P site).", "Measured on GaP (F-43m): defect level above the valence band 0.054 eV (for C, acceptor).", "Measured on GaP (zincblende, F-43m): defect level above the valence band 0.0543 eV (for C, acceptor, P site).", "Measured on GaP (F-43m): defect level above the valence band 54 meV, or 0.054 eV (for C, acceptor, P site)."], "structure": {"cell": {"a": 3.844, "c": 6.334}, "sites": [["Ga", "2b", "1/3", "2/3", 0], ["P", "2b", "1/3", "2/3", 0.3739]], "relaxed_in": "r²SCAN", "starting_structure": "a calculated one from the Open Quantum Materials Database"}, "ground_state": {"method": "r²SCAN", "program": "our DFT code", "energy_above_hull_meV_per_atom": 10, "magnetic_order": "none"}, "notes_on_the_results": {"notes": ["Aligned by the mean electrostatic potential, HSE06's valence-band top lies 0.24 eV below r²SCAN's, and its conduction-band bottom 0.19 eV above r²SCAN's, whose gap is 1.73 eV with the supercell's settings. Unless it is said below, a deep level stays put while those edges move, so its depth changes by that edge's shift.", "The level (0/−1) is shallow: no deeper state of its hole was found by a search that began in PBEsol, and a hydrogen-like model with a calculated band mass of 0.54 free-electron masses binds it by roughly 0.059 eV.", "At a charge of −1, it has 4 Ga at 2.03 Å, where P had 4 Ga at 2.36 Å.", "With the Fermi level at the valence-band top, the formation energy is 3.68 eV at a charge of +1. By these runs that charge is never stable, and in a larger cell the defect may not keep it.", "The remaining notes are on the crystal's structure and ground state.", "The crystal lies 10 meV per atom above another structure of this formula, a measured one (COD 9008846) in space group F-43m."]}, "run_times": {"this_property": ["Our DFT code, r²SCAN single point (4 atoms, 144 k-points): 5 s on 4 vCPUs (Intel Xeon Platinum 8375C).", "Our DFT code, HSE06 single point with band energies (4 atoms, 144 k-points, bands at 2 k-points): 13 s on 16 vCPUs (AMD EPYC).", "Our DFT code, r²SCAN single point with band energies (4 atoms, 320 k-points, bands at 4 k-points): 5 s on 4 vCPUs (AMD EPYC).", "Our DFT code, r²SCAN DFPT Γ-point phonons, permittivity and Born charges with their ground state (4 atoms, 245 k-points, 600-point k-mesh for the density and further k-points of its own for the field's response): 34 s on 4 vCPUs (AMD EPYC).", "pydefect, finite-size charge corrections, 7 runs: 2 to 3 s each on 4 vCPUs (AMD EPYC), summing to 15 s.", "Its runs, timed or not, include those on the perfect crystal, and any on an element, but not those behind its hull of competing phases."]}}